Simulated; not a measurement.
{"material": "amorphous Zr₀.₉Ti₀.₁O₂ on 4H-SiC", "family": "amorphous insulators on GaN and silicon carbide", "design": {"channel": "4H-SiC", "host": "Zr", "guest": "Ti", "share": 0.1, "nitrogen": 0}, "what": "one periodic stack of amorphous Zr₀.₉Ti₀.₁O₂ and 4H-SiC(0001), with two interfaces", "formula": "Ti3Zr28C120H24O74Si120", "method": "Quenched from the melt with the learned potential PET-MAD, and partly relaxed in r²SCAN with the channel's inner planes held. The barriers use this stack's line-up, HSE06 edges for the channel, and dielectric-dependent PBE0 edges for the vibrating glass. The channel is two mirrored halves, whose backs are capped with hydrogen and face each other across a gap.", "check_against_measurements": {"summary": "Barriers for holes were compared with 18 photoemission values from three groups, mostly of simple oxides on GaN. A change of insulator within one group's values was 0.63 eV off, against 1.03 eV for predicting no change, but among the metal oxides alone it was hardly better than predicting no change. Barriers for electrons failed the same check (1.6 eV off, no better than no change), and oxynitrides, the interface's own dipole and the other properties are unchecked.", "properties": {"barrier for holes": {"bar": "missed, with an error in a change of 0.63 eV, where 0.5 was allowed and predicting no change gives 1.03", "least_change_taken_as_resolved": "0.65 eV"}}, "failed": {"barrier for electrons": "an error in a change of 1.63 eV, against a bar of 0.50 and 1.60 for predicting no change"}}, "known_limit": "Against 12 measured cases on GaN and SiC, ten of this method's conduction edges were within about 0.8 eV, as often high as low. MgO's was about 3 eV too low, and that of an oxide of Al and Ti 1.5 eV too high. So a change in the barrier for electrons between insulators was no better than predicting none.", "caveats": ["By our own rule, a cell is partly crystallised if its cations' strongest Bragg peak is over half a perfect crystal's. Glassy ones have 0.15 to 0.4 of it, and some lie between.", "The hybrid's gaps of these glasses can miss those of real films by about 2 eV either way. Silica's is 9.9 eV against a measured 8.9 (Afanas'ev and Stesmans, 2000), and MgO's barriers on GaN are 2.3 eV for holes and 0.1 for electrons, against a measured 1.2 and 2.8 (Supardan and colleagues, 2019)."], "quench_ps": 13.8, "partly_crystallised": false, "strongest_bragg_peak_of_the_cations": 0.375, "barriers_ev": {"electrons": 0.652, "holes": 1.737}, "r2scan_gap_at_one_k_point_ev": 2.536, "largest_force_left_ev_angstrom": 0.136, "structure_from_learned_potential": {"lattice_angstrom": [[9.228, 5.328, 0.0], [-9.228, 5.328, 0.0], [0.0, 0.0, 43.705]], "sites_fractional": [["Si", 0.9994, 0.4992, 0.6269], ["Si", 0.1663, 0.8393, 0.6248], ["Si", 0.9973, 0.9963, 0.6288], ["Si", 0.1663, 0.3315, 0.6243], ["Si", 0.3283, 0.6709, 0.6283], ["Si", 0.3364, 0.1712, 0.6271], ["Si", 0.5034, 0.5067, 0.6265], ["Si", 0.6662, 0.8378, 0.6282], ["Si", 0.4972, 0.0012, 0.6279], ["Si", 0.6692, 0.3372, 0.6279], ["Si", 0.8377, 0.6685, 0.6272], ["Si", 0.8356, 0.1678, 0.6279], ["C", 0.1633, 0.6681, 0.6124], ["C", 0.3357, 0.0053, 0.6121], ["C", 0.1661, 0.1637, 0.613], ["C", 0.3335, 0.5038, 0.6132], ["C", 0.4981, 0.8349, 0.6136], ["C", 0.5029, 0.338, 0.613], ["C", 0.6702, 0.6716, 0.6137], ["C", 0.834, 0.0014, 0.6134], ["C", 0.667, 0.1681, 0.6142], ["C", 0.8338, 0.5004, 0.6128], ["C", 0.9985, 0.8347, 0.6118], ["C", 0.0004, 0.3339, 0.6121], ["Si", 0.1659, 0.6666, 0.5694], ["Si", 0.3342, 0.0013, 0.5692], ["Si", 0.1661, 0.1651, 0.5695], ["Si", 0.3335, 0.5012, 0.5695], ["Si", 0.4996, 0.8337, 0.57], ["Si", 0.5007, 0.334, 0.5695], ["Si", 0.6675, 0.6679, 0.5698], ["Si", 0.8334, 0.0001, 0.57], ["Si", 0.6666, 0.1667, 0.5701], ["Si", 0.8333, 0.5, 0.5695], ["Si", 0.9992, 0.8336, 0.5692], ["Si", 0.9997, 0.3333, 0.5691], ["C", 0.1667, 0.5, 0.5551], ["C", 0.3333, 0.8333, 0.5551], ["C", 0.1667, 1.0, 0.5551], ["C", 0.3333, 0.3333, 0.5551], ["C", 0.5, 0.6667, 0.5551], ["C", 0.5, 0.1667, 0.5551], ["C", 0.6667, 0.5, 0.5551], ["C", 0.8333, 0.8333, 0.5551], ["C", 0.6667, 1.0, 0.5551], ["C", 0.8333, 0.3333, 0.5551], ["C", 0.0, 0.6667, 0.5551], ["C", 0.0, 0.1667, 0.5551], ["Si", 0.1667, 0.5, 0.5118], ["Si", 0.3333, 0.8333, 0.5118], ["Si", 0.1667, 1.0, 0.5118], ["Si", 0.3333, 0.3333, 0.5118], ["Si", 0.5, 0.6667, 0.5118], ["Si", 0.5, 0.1667, 0.5118], ["Si", 0.6667, 0.5, 0.5118], ["Si", 0.8333, 0.8333, 0.5118], ["Si", 0.6667, 1.0, 0.5118], ["Si", 0.8333, 0.3333, 0.5118], ["Si", 0.0, 0.6667, 0.5118], ["Si", 0.0, 0.1667, 0.5118], ["C", 0.1667, 0.6667, 0.4974], ["C", 0.3333, 0.0, 0.4974], ["C", 0.1667, 0.1667, 0.4974], ["C", 0.3333, 0.5, 0.4974], ["C", 0.5, 0.8333, 0.4974], ["C", 0.5, 0.3333, 0.4974], ["C", 0.6667, 0.6667, 0.4974], ["C", 0.8333, 0.0, 0.4974], ["C", 0.6667, 0.1667, 0.4974], ["C", 0.8333, 0.5, 0.4974], ["C", 0.0, 0.8333, 0.4974], ["C", 0.0, 0.3333, 0.4974], ["Si", 0.1667, 0.6667, 0.4542], ["Si", 0.3333, 0.0, 0.4542], ["Si", 0.1667, 0.1667, 0.4542], ["Si", 0.3333, 0.5, 0.4542], ["Si", 0.5, 0.8333, 0.4542], ["Si", 0.5, 0.3333, 0.4542], ["Si", 0.6667, 0.6667, 0.4542], ["Si", 0.8333, 0.0, 0.4542], ["Si", 0.6667, 0.1667, 0.4542], ["Si", 0.8333, 0.5, 0.4542], ["Si", 0.0, 0.8333, 0.4542], ["Si", 0.0, 0.3333, 0.4542], ["C", 1.0, 0.5, 0.4399], ["C", 0.1667, 0.8333, 0.4399], ["C", 0.0, 0.0, 0.4399], ["C", 0.1667, 0.3333, 0.4399], ["C", 0.3333, 0.6667, 0.4399], ["C", 0.3333, 0.1667, 0.4399], ["C", 0.5, 0.5, 0.4399], ["C", 0.6667, 0.8333, 0.4399], ["C", 0.5, 1.0, 0.4399], ["C", 0.6667, 0.3333, 0.4399], ["C", 0.8333, 0.6667, 0.4399], ["C", 0.8333, 0.1667, 0.4399], ["Si", 1.0, 0.5, 0.3966], ["Si", 0.1667, 0.8333, 0.3966], ["Si", 0.0, 0.0, 0.3966], ["Si", 0.1667, 0.3333, 0.3966], ["Si", 0.3333, 0.6667, 0.3966], ["Si", 0.3333, 0.1667, 0.3966], ["Si", 0.5, 0.5, 0.3966], ["Si", 0.6667, 0.8333, 0.3966], ["Si", 0.5, 1.0, 0.3966], ["Si", 0.6667, 0.3333, 0.3966], ["Si", 0.8333, 0.6667, 0.3966], ["Si", 0.8333, 0.1667, 0.3966], ["C", 0.1667, 0.6667, 0.3822], ["C", 0.3333, 0.0, 0.3822], ["C", 0.1667, 0.1667, 0.3822], ["C", 0.3333, 0.5, 0.3822], ["C", 0.5, 0.8333, 0.3822], ["C", 0.5, 0.3333, 0.3822], ["C", 0.6667, 0.6667, 0.3822], ["C", 0.8333, 0.0, 0.3822], ["C", 0.6667, 0.1667, 0.3822], ["C", 0.8333, 0.5, 0.3822], ["C", 0.0, 0.8333, 0.3822], ["C", 0.0, 0.3333, 0.3822], ["H", 0.1667, 0.6667, 0.3577], ["H", 0.3333, 0.0, 0.3577], ["H", 0.1667, 0.1667, 0.3577], ["H", 0.3333, 0.5, 0.3577], ["H", 0.5, 0.8333, 0.3577], ["H", 0.5, 0.3333, 0.3577], ["H", 0.6667, 0.6667, 0.3577], ["H", 0.8333, 0.0, 0.3577], ["H", 0.6667, 0.1667, 0.3577], ["H", 0.8333, 0.5, 0.3577], ["H", 0.0, 0.8333, 0.3577], ["H", 0.0, 0.3333, 0.3577], ["Si", 0.004, 0.5003, 0.9998], ["Si", 0.1682, 0.8319, 0.0004], ["Si", 0.0004, 0.0001, 0.0001], ["Si", 0.1689, 0.3327, 0.9998], ["Si", 0.3398, 0.6696, 0.9986], ["Si", 0.3328, 0.162, 0.0008], ["Si", 0.5032, 0.5001, 0.9995], ["Si", 0.6704, 0.8369, 0.9999], ["Si", 0.4979, 0.9995, 0.0003], ["Si", 0.6699, 0.3385, 0.9988], ["Si", 0.8395, 0.6686, 0.9992], ["Si", 0.836, 0.1698, 0.9997], ["C", 0.1706, 0.6664, 0.0139], ["C", 0.3327, 0.9982, 0.0151], ["C", 0.1682, 0.1667, 0.0143], ["C", 0.3362, 0.5006, 0.0133], ["C", 0.5032, 0.8353, 0.0146], ["C", 0.5002, 0.3322, 0.014], ["C", 0.6703, 0.6675, 0.0132], ["C", 0.8354, 0.0026, 0.0145], ["C", 0.6671, 0.1688, 0.013], ["C", 0.8376, 0.5019, 0.0141], ["C", 0.0022, 0.8339, 0.0144], ["C", 0.0036, 0.3345, 0.0144], ["Si", 0.1675, 0.6665, 0.0573], ["Si", 0.3331, 0.9996, 0.058], ["Si", 0.1668, 0.1668, 0.0576], ["Si", 0.3338, 0.5003, 0.0571], ["Si", 0.5005, 0.8336, 0.0575], ["Si", 0.5001, 0.3332, 0.0574], ["Si", 0.6673, 0.6667, 0.0571], ["Si", 0.8335, 0.0005, 0.0575], ["Si", 0.6667, 0.1672, 0.057], ["Si", 0.8341, 0.5004, 0.0573], ["Si", 0.0001, 0.8331, 0.0575], ["Si", 0.0008, 0.3337, 0.0575], ["C", 0.1667, 0.5, 0.0719], ["C", 0.3333, 0.8333, 0.0719], ["C", 0.1667, 1.0, 0.0719], ["C", 0.3333, 0.3333, 0.0719], ["C", 0.5, 0.6667, 0.0719], ["C", 0.5, 0.1667, 0.0719], ["C", 0.6667, 0.5, 0.0719], ["C", 0.8333, 0.8333, 0.0719], ["C", 0.6667, 1.0, 0.0719], ["C", 0.8333, 0.3333, 0.0719], ["C", 0.0, 0.6667, 0.0719], ["C", 0.0, 0.1667, 0.0719], ["Si", 0.1667, 0.5, 0.1152], ["Si", 0.3333, 0.8333, 0.1152], ["Si", 0.1667, 1.0, 0.1152], ["Si", 0.3333, 0.3333, 0.1152], ["Si", 0.5, 0.6667, 0.1152], ["Si", 0.5, 0.1667, 0.1152], ["Si", 0.6667, 0.5, 0.1152], ["Si", 0.8333, 0.8333, 0.1152], ["Si", 0.6667, 1.0, 0.1152], ["Si", 0.8333, 0.3333, 0.1152], ["Si", 0.0, 0.6667, 0.1152], ["Si", 0.0, 0.1667, 0.1152], ["C", 0.1667, 0.6667, 0.1297], ["C", 0.3333, 0.0, 0.1297], ["C", 0.1667, 0.1667, 0.1297], ["C", 0.3333, 0.5, 0.1297], ["C", 0.5, 0.8333, 0.1297], ["C", 0.5, 0.3333, 0.1297], ["C", 0.6667, 0.6667, 0.1297], ["C", 0.8333, 0.0, 0.1297], ["C", 0.6667, 0.1667, 0.1297], ["C", 0.8333, 0.5, 0.1297], ["C", 0.0, 0.8333, 0.1297], ["C", 0.0, 0.3333, 0.1297], ["Si", 0.1667, 0.6667, 0.1728], ["Si", 0.3333, 0.0, 0.1728], ["Si", 0.1667, 0.1667, 0.1728], ["Si", 0.3333, 0.5, 0.1728], ["Si", 0.5, 0.8333, 0.1728], ["Si", 0.5, 0.3333, 0.1728], ["Si", 0.6667, 0.6667, 0.1728], ["Si", 0.8333, 0.0, 0.1728], ["Si", 0.6667, 0.1667, 0.1728], ["Si", 0.8333, 0.5, 0.1728], ["Si", 0.0, 0.8333, 0.1728], ["Si", 0.0, 0.3333, 0.1728], ["C", 1.0, 0.5, 0.1871], ["C", 0.1667, 0.8333, 0.1871], ["C", 0.0, 0.0, 0.1871], ["C", 0.1667, 0.3333, 0.1871], ["C", 0.3333, 0.6667, 0.1871], ["C", 0.3333, 0.1667, 0.1871], ["C", 0.5, 0.5, 0.1871], ["C", 0.6667, 0.8333, 0.1871], ["C", 0.5, 1.0, 0.1871], ["C", 0.6667, 0.3333, 0.1871], ["C", 0.8333, 0.6667, 0.1871], ["C", 0.8333, 0.1667, 0.1871], ["Si", 1.0, 0.5, 0.2304], ["Si", 0.1667, 0.8333, 0.2304], ["Si", 0.0, 0.0, 0.2304], ["Si", 0.1667, 0.3333, 0.2304], ["Si", 0.3333, 0.6667, 0.2304], ["Si", 0.3333, 0.1667, 0.2304], ["Si", 0.5, 0.5, 0.2304], ["Si", 0.6667, 0.8333, 0.2304], ["Si", 0.5, 1.0, 0.2304], ["Si", 0.6667, 0.3333, 0.2304], ["Si", 0.8333, 0.6667, 0.2304], ["Si", 0.8333, 0.1667, 0.2304], ["C", 0.1667, 0.6667, 0.2449], ["C", 0.3333, 0.0, 0.2449], ["C", 0.1667, 0.1667, 0.2449], ["C", 0.3333, 0.5, 0.2449], ["C", 0.5, 0.8333, 0.2449], ["C", 0.5, 0.3333, 0.2449], ["C", 0.6667, 0.6667, 0.2449], ["C", 0.8333, 0.0, 0.2449], ["C", 0.6667, 0.1667, 0.2449], ["C", 0.8333, 0.5, 0.2449], ["C", 0.0, 0.8333, 0.2449], ["C", 0.0, 0.3333, 0.2449], ["H", 0.1667, 0.6667, 0.2694], ["H", 0.3333, 0.0, 0.2694], ["H", 0.1667, 0.1667, 0.2694], ["H", 0.3333, 0.5, 0.2694], ["H", 0.5, 0.8333, 0.2694], ["H", 0.5, 0.3333, 0.2694], ["H", 0.6667, 0.6667, 0.2694], ["H", 0.8333, 0.0, 0.2694], ["H", 0.6667, 0.1667, 0.2694], ["H", 0.8333, 0.5, 0.2694], ["H", 0.0, 0.8333, 0.2694], ["H", 0.0, 0.3333, 0.2694], ["O", 0.879, 0.1576, 0.8418], ["O", 0.7286, 0.0134, 0.7629], ["O", 0.8513, 0.1755, 0.6652], ["O", 0.2642, 0.3871, 0.9027], ["O", 0.478, 0.0129, 0.9061], ["O", 0.4521, 0.532, 0.8599], ["O", 0.3243, 0.1485, 0.9627], ["O", 0.6457, 0.8904, 0.8493], ["O", 0.8103, 0.8817, 0.7234], ["O", 0.2914, 0.712, 0.8465], ["O", 0.5453, 0.3821, 0.9077], ["Zr", 0.9907, 0.3692, 0.823], ["O", 0.6816, 0.2018, 0.7931], ["O", 0.8301, 0.5104, 0.909], ["O", 0.3537, 0.1949, 0.665], ["Zr", 0.357, 0.6157, 0.7447], ["Zr", 0.4776, 0.1352, 0.8144], ["O", 0.6205, 0.1274, 0.8529], ["Zr", 0.0428, 0.6579, 0.9278], ["O", 0.0733, 0.9627, 0.7358], ["O", 0.1822, 0.1473, 0.8393], ["Zr", 0.7102, 0.0272, 0.8098], ["O", 0.8849, 0.9225, 0.8741], ["O", 0.0403, 0.5732, 0.8101], ["Zr", 0.9541, 0.0487, 0.7578], ["Zr", 0.0049, 0.9575, 0.8366], ["O", 0.9782, 0.1337, 0.9093], ["Zr", 0.4578, 0.911, 0.8643], ["O", 0.4557, 0.792, 0.7181], ["Zr", 0.2852, 0.9798, 0.9259], ["Zr", 0.8472, 0.5082, 0.6987], ["O", 0.2765, 0.6862, 0.7746], ["Zr", 0.2698, 0.8133, 0.694], ["O", 0.3457, 0.0076, 0.7182], ["O", 0.6745, 0.3439, 0.6665], ["Zr", 0.8833, 0.8961, 0.9255], ["O", 0.9947, 0.9959, 0.9631], ["Zr", 0.333, 0.3033, 0.8643], ["Zr", 0.9954, 0.3114, 0.9311], ["O", 0.233, 0.4433, 0.7153], ["Zr", 0.2839, 0.114, 0.7538], ["O", 0.9897, 0.4801, 0.6647], ["O", 0.1656, 0.4085, 0.8456], ["Ti", 0.8227, 0.0826, 0.882], ["O", 0.5005, 0.511, 0.6645], ["O", 0.2922, 0.9894, 0.7867], ["Zr", 0.3453, 0.3679, 0.6892], ["Zr", 0.0152, 0.3256, 0.6931], ["O", 0.7663, 0.5378, 0.7883], ["O", 0.8505, 0.1886, 0.9628], ["Zr", 0.9479, 0.831, 0.701], ["O", 0.704, 0.9377, 0.9089], ["O", 0.4706, 0.2716, 0.7797], ["O", 0.0458, 0.8528, 0.9142], ["O", 0.4825, 0.0029, 0.6659], ["O", 0.3617, 0.6824, 0.9615], ["O", 0.4766, 0.9888, 0.963], ["Zr", 0.7894, 0.2338, 0.7514], ["O", 0.1657, 0.3194, 0.6624], ["O", 0.7698, 0.6611, 0.8452], ["O", 0.6514, 0.1088, 0.715], ["O", 0.3245, 0.9719, 0.845], ["O", 0.9897, 0.9764, 0.6661], ["Zr", 0.6701, 0.9335, 0.7062], ["O", 0.459, 0.7357, 0.8943], ["Zr", 0.6433, 0.7144, 0.8707], ["O", 0.8528, 0.6649, 0.6647], ["O", 0.5056, 0.2893, 0.8487], ["O", 0.9512, 0.2652, 0.783], ["O", 0.1681, 0.827, 0.963], ["Ti", 0.873, 0.5972, 0.8226], ["O", 0.8859, 0.9642, 0.8018], ["O", 0.504, 0.5673, 0.7553], ["O", 0.1732, 0.8616, 0.6616], ["Zr", 0.265, 0.5627, 0.8789], ["Zr", 0.6819, 0.3142, 0.8783], ["O", 0.5049, 0.4892, 0.9614], ["O", 0.9414, 0.4145, 0.7239], ["O", 0.2918, 0.1539, 0.9029], ["O", 0.1731, 0.3282, 0.9615], ["O", 0.7109, 0.6882, 0.9129], ["Zr", 0.3469, 0.3196, 0.9352], ["O", 0.0595, 0.7079, 0.709], ["O", 0.8486, 0.6702, 0.9611], ["O", 0.8154, 0.2422, 0.8993], ["Zr", 0.5186, 0.1761, 0.697], ["O", 0.2423, 0.779, 0.9093], ["O", 0.4889, 0.9343, 0.8104], ["Zr", 0.2333, 0.7885, 0.8094], ["O", 0.6757, 0.3675, 0.962], ["O", 0.3088, 0.6827, 0.665], ["Ti", 0.6942, 0.5134, 0.934], ["O", 0.6784, 0.3412, 0.7291], ["O", 0.0818, 0.5001, 0.905], ["Zr", 0.5132, 0.8523, 0.9355], ["O", 0.6643, 0.8491, 0.6654], ["O", 0.9241, 0.1658, 0.7236], ["O", 0.8315, 0.4226, 0.8458], ["O", 0.674, 0.8462, 0.9624], ["O", 0.4204, 0.2892, 0.7212], ["O", 0.0396, 0.7985, 0.8215], ["Zr", 0.6164, 0.4635, 0.7563], ["O", 0.7778, 0.6178, 0.7229], ["O", 0.0109, 0.4997, 0.9619], ["O", 0.1612, 0.1924, 0.7664]]}, "structure_after_r2scan": {"lattice_angstrom": [[9.228, 5.328, 0.0], [-9.228, 5.328, 0.0], [0.0, 0.0, 43.705]], "sites_fractional": [["Si", 0.9983, 0.4992, 0.6272], ["Si", 0.1637, 0.8383, 0.6253], ["Si", 0.9966, 0.998, 0.627], ["Si", 0.1649, 0.3316, 0.6243], ["Si", 0.3271, 0.6698, 0.6281], ["Si", 0.3345, 0.1694, 0.6267], ["Si", 0.5002, 0.5043, 0.6271], ["Si", 0.665, 0.8376, 0.6287], ["Si", 0.494, 0.9989, 0.6279], ["Si", 0.6669, 0.3358, 0.6282], ["Si", 0.8351, 0.6678, 0.6277], ["Si", 0.8347, 0.1682, 0.6272], ["C", 0.1622, 0.6682, 0.6126], ["C", 0.3327, 0.0032, 0.6121], ["C", 0.1658, 0.1648, 0.6125], ["C", 0.3322, 0.5032, 0.6132], ["C", 0.4971, 0.8339, 0.6137], ["C", 0.5013, 0.337, 0.6131], ["C", 0.6677, 0.6704, 0.6143], ["C", 0.8317, 0.0009, 0.613], ["C", 0.6646, 0.1669, 0.6144], ["C", 0.8321, 0.5, 0.6133], ["C", 0.9966, 0.8335, 0.6118], ["C", 0.9998, 0.3347, 0.6119], ["Si", 0.1656, 0.6666, 0.5695], ["Si", 0.3335, 0.0008, 0.5692], ["Si", 0.1664, 0.1655, 0.5693], ["Si", 0.3334, 0.5012, 0.5696], ["Si", 0.4995, 0.8335, 0.57], ["Si", 0.5006, 0.334, 0.5697], ["Si", 0.6671, 0.6676, 0.5701], ["Si", 0.8328, 0.9998, 0.5698], ["Si", 0.666, 0.1664, 0.5702], ["Si", 0.833, 0.4999, 0.5697], ["Si", 0.999, 0.833, 0.5691], ["Si", 0.9998, 0.3336, 0.5691], ["C", 0.1667, 0.5, 0.5551], ["C", 0.3333, 0.8333, 0.5551], ["C", 0.1667, 1.0, 0.5551], ["C", 0.3333, 0.3333, 0.5551], ["C", 0.5, 0.6667, 0.5551], ["C", 0.5, 0.1667, 0.5551], ["C", 0.6667, 0.5, 0.5551], ["C", 0.8333, 0.8333, 0.5551], ["C", 0.6667, 1.0, 0.5551], ["C", 0.8333, 0.3333, 0.5551], ["C", 0.0, 0.6667, 0.5551], ["C", 0.0, 0.1667, 0.5551], ["Si", 0.1667, 0.5, 0.5118], ["Si", 0.3333, 0.8333, 0.5118], ["Si", 0.1667, 1.0, 0.5118], ["Si", 0.3333, 0.3333, 0.5118], ["Si", 0.5, 0.6667, 0.5118], ["Si", 0.5, 0.1667, 0.5118], ["Si", 0.6667, 0.5, 0.5118], ["Si", 0.8333, 0.8333, 0.5118], ["Si", 0.6667, 1.0, 0.5118], ["Si", 0.8333, 0.3333, 0.5118], ["Si", 0.0, 0.6667, 0.5118], ["Si", 0.0, 0.1667, 0.5118], ["C", 0.1667, 0.6667, 0.4974], ["C", 0.3333, 0.0, 0.4974], ["C", 0.1667, 0.1667, 0.4974], ["C", 0.3333, 0.5, 0.4974], ["C", 0.5, 0.8333, 0.4974], ["C", 0.5, 0.3333, 0.4974], ["C", 0.6667, 0.6667, 0.4974], ["C", 0.8333, 0.0, 0.4974], ["C", 0.6667, 0.1667, 0.4974], ["C", 0.8333, 0.5, 0.4974], ["C", 0.0, 0.8333, 0.4974], ["C", 0.0, 0.3333, 0.4974], ["Si", 0.1667, 0.6667, 0.4542], ["Si", 0.3333, 0.0, 0.4542], ["Si", 0.1667, 0.1667, 0.4542], ["Si", 0.3333, 0.5, 0.4542], ["Si", 0.5, 0.8333, 0.4542], ["Si", 0.5, 0.3333, 0.4542], ["Si", 0.6667, 0.6667, 0.4542], ["Si", 0.8333, 0.0, 0.4542], ["Si", 0.6667, 0.1667, 0.4542], ["Si", 0.8333, 0.5, 0.4542], ["Si", 0.0, 0.8333, 0.4542], ["Si", 0.0, 0.3333, 0.4542], ["C", 1.0, 0.5, 0.4399], ["C", 0.1667, 0.8333, 0.4399], ["C", 0.0, 0.0, 0.4399], ["C", 0.1667, 0.3333, 0.4399], ["C", 0.3333, 0.6667, 0.4399], ["C", 0.3333, 0.1667, 0.4399], ["C", 0.5, 0.5, 0.4399], ["C", 0.6667, 0.8333, 0.4399], ["C", 0.5, 1.0, 0.4399], ["C", 0.6667, 0.3333, 0.4399], ["C", 0.8333, 0.6667, 0.4399], ["C", 0.8333, 0.1667, 0.4399], ["Si", 1.0, 0.5, 0.3966], ["Si", 0.1667, 0.8333, 0.3966], ["Si", 0.0, 0.0, 0.3966], ["Si", 0.1667, 0.3333, 0.3966], ["Si", 0.3333, 0.6667, 0.3966], ["Si", 0.3333, 0.1667, 0.3966], ["Si", 0.5, 0.5, 0.3966], ["Si", 0.6667, 0.8333, 0.3966], ["Si", 0.5, 1.0, 0.3966], ["Si", 0.6667, 0.3333, 0.3966], ["Si", 0.8333, 0.6667, 0.3966], ["Si", 0.8333, 0.1667, 0.3966], ["C", 0.1667, 0.6667, 0.3822], ["C", 0.3333, 0.0, 0.3822], ["C", 0.1667, 0.1667, 0.3822], ["C", 0.3333, 0.5, 0.3822], ["C", 0.5, 0.8333, 0.3822], ["C", 0.5, 0.3333, 0.3822], ["C", 0.6667, 0.6667, 0.3822], ["C", 0.8333, 0.0, 0.3822], ["C", 0.6667, 0.1667, 0.3822], ["C", 0.8333, 0.5, 0.3822], ["C", 0.0, 0.8333, 0.3822], ["C", 0.0, 0.3333, 0.3822], ["H", 0.1667, 0.6667, 0.3577], ["H", 0.3333, 0.0, 0.3577], ["H", 0.1667, 0.1667, 0.3577], ["H", 0.3333, 0.5, 0.3577], ["H", 0.5, 0.8333, 0.3577], ["H", 0.5, 0.3333, 0.3577], ["H", 0.6667, 0.6667, 0.3577], ["H", 0.8333, 0.0, 0.3577], ["H", 0.6667, 0.1667, 0.3577], ["H", 0.8333, 0.5, 0.3577], ["H", 0.0, 0.8333, 0.3577], ["H", 0.0, 0.3333, 0.3577], ["Si", 0.0028, 0.4974, 0.9998], ["Si", 0.1663, 0.8287, 0.0007], ["Si", 0.999, 0.9966, 0.0003], ["Si", 0.1674, 0.3299, 0.0002], ["Si", 0.3388, 0.667, 0.9988], ["Si", 0.332, 0.16, 0.0018], ["Si", 0.5015, 0.4971, 0.9995], ["Si", 0.6693, 0.8348, 0.9998], ["Si", 0.4961, 0.9962, 0.9999], ["Si", 0.6683, 0.3353, 0.9992], ["Si", 0.8373, 0.6654, 0.9992], ["Si", 0.8353, 0.1672, 0.9994], ["C", 0.1696, 0.6638, 0.0139], ["C", 0.3319, 0.9956, 0.0152], ["C", 0.1666, 0.1639, 0.0145], ["C", 0.335, 0.4983, 0.0133], ["C", 0.5023, 0.8332, 0.0145], ["C", 0.4996, 0.3305, 0.0143], ["C", 0.6686, 0.6654, 0.013], ["C", 0.8343, 0.0003, 0.0144], ["C", 0.6658, 0.1657, 0.0127], ["C", 0.8363, 0.4992, 0.014], ["C", 0.0006, 0.8309, 0.0145], ["C", 0.0022, 0.332, 0.0143], ["Si", 0.1673, 0.666, 0.0573], ["Si", 0.333, 0.999, 0.058], ["Si", 0.1663, 0.1662, 0.0577], ["Si", 0.3336, 0.4998, 0.0571], ["Si", 0.5004, 0.8334, 0.0574], ["Si", 0.5, 0.3329, 0.0575], ["Si", 0.667, 0.6664, 0.057], ["Si", 0.8332, 0.0002, 0.0574], ["Si", 0.6664, 0.1664, 0.0569], ["Si", 0.834, 0.5, 0.0573], ["Si", 0.9998, 0.8325, 0.0575], ["Si", 0.0005, 0.3332, 0.0575], ["C", 0.1667, 0.5, 0.0719], ["C", 0.3333, 0.8333, 0.0719], ["C", 0.1667, 1.0, 0.0719], ["C", 0.3333, 0.3333, 0.0719], ["C", 0.5, 0.6667, 0.0719], ["C", 0.5, 0.1667, 0.0719], ["C", 0.6667, 0.5, 0.0719], ["C", 0.8333, 0.8333, 0.0719], ["C", 0.6667, 1.0, 0.0719], ["C", 0.8333, 0.3333, 0.0719], ["C", 0.0, 0.6667, 0.0719], ["C", 0.0, 0.1667, 0.0719], ["Si", 0.1667, 0.5, 0.1152], ["Si", 0.3333, 0.8333, 0.1152], ["Si", 0.1667, 1.0, 0.1152], ["Si", 0.3333, 0.3333, 0.1152], ["Si", 0.5, 0.6667, 0.1152], ["Si", 0.5, 0.1667, 0.1152], ["Si", 0.6667, 0.5, 0.1152], ["Si", 0.8333, 0.8333, 0.1152], ["Si", 0.6667, 1.0, 0.1152], ["Si", 0.8333, 0.3333, 0.1152], ["Si", 0.0, 0.6667, 0.1152], ["Si", 0.0, 0.1667, 0.1152], ["C", 0.1667, 0.6667, 0.1297], ["C", 0.3333, 0.0, 0.1297], ["C", 0.1667, 0.1667, 0.1297], ["C", 0.3333, 0.5, 0.1297], ["C", 0.5, 0.8333, 0.1297], ["C", 0.5, 0.3333, 0.1297], ["C", 0.6667, 0.6667, 0.1297], ["C", 0.8333, 0.0, 0.1297], ["C", 0.6667, 0.1667, 0.1297], ["C", 0.8333, 0.5, 0.1297], ["C", 0.0, 0.8333, 0.1297], ["C", 0.0, 0.3333, 0.1297], ["Si", 0.1667, 0.6667, 0.1728], ["Si", 0.3333, 0.0, 0.1728], ["Si", 0.1667, 0.1667, 0.1728], ["Si", 0.3333, 0.5, 0.1728], ["Si", 0.5, 0.8333, 0.1728], ["Si", 0.5, 0.3333, 0.1728], ["Si", 0.6667, 0.6667, 0.1728], ["Si", 0.8333, 0.0, 0.1728], ["Si", 0.6667, 0.1667, 0.1728], ["Si", 0.8333, 0.5, 0.1728], ["Si", 0.0, 0.8333, 0.1728], ["Si", 0.0, 0.3333, 0.1728], ["C", 1.0, 0.5, 0.1871], ["C", 0.1667, 0.8333, 0.1871], ["C", 0.0, 0.0, 0.1871], ["C", 0.1667, 0.3333, 0.1871], ["C", 0.3333, 0.6667, 0.1871], ["C", 0.3333, 0.1667, 0.1871], ["C", 0.5, 0.5, 0.1871], ["C", 0.6667, 0.8333, 0.1871], ["C", 0.5, 1.0, 0.1871], ["C", 0.6667, 0.3333, 0.1871], ["C", 0.8333, 0.6667, 0.1871], ["C", 0.8333, 0.1667, 0.1871], ["Si", 1.0, 0.5, 0.2304], ["Si", 0.1667, 0.8333, 0.2304], ["Si", 0.0, 0.0, 0.2304], ["Si", 0.1667, 0.3333, 0.2304], ["Si", 0.3333, 0.6667, 0.2304], ["Si", 0.3333, 0.1667, 0.2304], ["Si", 0.5, 0.5, 0.2304], ["Si", 0.6667, 0.8333, 0.2304], ["Si", 0.5, 1.0, 0.2304], ["Si", 0.6667, 0.3333, 0.2304], ["Si", 0.8333, 0.6667, 0.2304], ["Si", 0.8333, 0.1667, 0.2304], ["C", 0.1667, 0.6667, 0.2449], ["C", 0.3333, 0.0, 0.2449], ["C", 0.1667, 0.1667, 0.2449], ["C", 0.3333, 0.5, 0.2449], ["C", 0.5, 0.8333, 0.2449], ["C", 0.5, 0.3333, 0.2449], ["C", 0.6667, 0.6667, 0.2449], ["C", 0.8333, 0.0, 0.2449], ["C", 0.6667, 0.1667, 0.2449], ["C", 0.8333, 0.5, 0.2449], ["C", 0.0, 0.8333, 0.2449], ["C", 0.0, 0.3333, 0.2449], ["H", 0.1667, 0.6667, 0.2694], ["H", 0.3333, 0.0, 0.2694], ["H", 0.1667, 0.1667, 0.2694], ["H", 0.3333, 0.5, 0.2694], ["H", 0.5, 0.8333, 0.2694], ["H", 0.5, 0.3333, 0.2694], ["H", 0.6667, 0.6667, 0.2694], ["H", 0.8333, 0.0, 0.2694], ["H", 0.6667, 0.1667, 0.2694], ["H", 0.8333, 0.5, 0.2694], ["H", 0.0, 0.8333, 0.2694], ["H", 0.0, 0.3333, 0.2694], ["O", 0.8757, 0.1328, 0.8388], ["O", 0.7115, 0.9919, 0.7592], ["O", 0.853, 0.1801, 0.6642], ["O", 0.2554, 0.3675, 0.9025], ["O", 0.4848, 0.005, 0.9055], ["O", 0.4411, 0.5127, 0.86], ["O", 0.3245, 0.1458, 0.9638], ["O", 0.6274, 0.858, 0.8468], ["O", 0.8152, 0.867, 0.7231], ["O", 0.2828, 0.6984, 0.8469], ["O", 0.5419, 0.3738, 0.9072], ["Zr", 0.9706, 0.3485, 0.8204], ["O", 0.6833, 0.1863, 0.7924], ["O", 0.8286, 0.4949, 0.9096], ["O", 0.3493, 0.1876, 0.6649], ["Zr", 0.3462, 0.5979, 0.7464], ["Zr", 0.4765, 0.1162, 0.8141], ["O", 0.6201, 0.1066, 0.8516], ["Zr", 0.0455, 0.6504, 0.9281], ["O", 0.0934, 0.0149, 0.727], ["O", 0.1875, 0.1472, 0.8431], ["Zr", 0.6967, 0.9981, 0.8088], ["O", 0.8874, 0.9135, 0.8689], ["O", 0.0271, 0.5586, 0.8096], ["Zr", 0.939, 0.034, 0.7574], ["Zr", 0.0103, 0.9687, 0.8297], ["O", 0.9786, 0.1166, 0.9097], ["Zr", 0.4541, 0.895, 0.8641], ["O", 0.4442, 0.7736, 0.7191], ["Zr", 0.2957, 0.9745, 0.928], ["Zr", 0.8381, 0.5038, 0.6991], ["O", 0.2619, 0.664, 0.7758], ["Zr", 0.2677, 0.8068, 0.694], ["O", 0.3452, 0.9966, 0.7194], ["O", 0.6692, 0.3398, 0.6668], ["Zr", 0.8859, 0.884, 0.926], ["O", 0.992, 0.9885, 0.9634], ["Zr", 0.3483, 0.2873, 0.8672], ["Zr", 0.9951, 0.3004, 0.9306], ["O", 0.225, 0.426, 0.7169], ["Zr", 0.2752, 0.0933, 0.7559], ["O", 0.9892, 0.4822, 0.6651], ["O", 0.141, 0.4, 0.8437], ["Ti", 0.8328, 0.0653, 0.8805], ["O", 0.4913, 0.5013, 0.6651], ["O", 0.2935, 0.9627, 0.7843], ["Zr", 0.3376, 0.3537, 0.6895], ["Zr", 0.0096, 0.3204, 0.6926], ["O", 0.7526, 0.5191, 0.7895], ["O", 0.85, 0.1836, 0.9623], ["Zr", 0.9672, 0.8476, 0.6977], ["O", 0.7037, 0.9204, 0.9057], ["O", 0.4554, 0.2497, 0.7806], ["O", 0.0401, 0.8387, 0.9146], ["O", 0.4699, 0.9948, 0.6655], ["O", 0.3616, 0.6789, 0.9617], ["O", 0.472, 0.9804, 0.9624], ["Zr", 0.7784, 0.2155, 0.7493], ["O", 0.1645, 0.3201, 0.6623], ["O", 0.7518, 0.623, 0.8483], ["O", 0.6477, 0.0935, 0.7121], ["O", 0.3219, 0.9594, 0.844], ["O", 0.9917, 0.9845, 0.6642], ["Zr", 0.6594, 0.9117, 0.7089], ["O", 0.4512, 0.7197, 0.8944], ["Zr", 0.6381, 0.6986, 0.8708], ["O", 0.8494, 0.6664, 0.6654], ["O", 0.5133, 0.2708, 0.8488], ["O", 0.9478, 0.2379, 0.7799], ["O", 0.1659, 0.8208, 0.9633], ["Ti", 0.8633, 0.5842, 0.8231], ["O", 0.846, 0.9252, 0.7988], ["O", 0.4909, 0.5497, 0.7587], ["O", 0.1637, 0.8561, 0.6625], ["Zr", 0.2598, 0.541, 0.8771], ["Zr", 0.6851, 0.2977, 0.8786], ["O", 0.5015, 0.4829, 0.9613], ["O", 0.9302, 0.405, 0.7235], ["O", 0.2966, 0.1429, 0.9052], ["O", 0.1709, 0.3222, 0.9617], ["O", 0.7096, 0.6779, 0.9128], ["Zr", 0.3421, 0.3121, 0.9366], ["O", 0.056, 0.7123, 0.7106], ["O", 0.8433, 0.6638, 0.961], ["O", 0.8234, 0.2296, 0.8972], ["Zr", 0.5124, 0.1664, 0.6971], ["O", 0.246, 0.7781, 0.9103], ["O", 0.48, 0.9137, 0.8094], ["Zr", 0.2204, 0.7699, 0.8101], ["O", 0.6713, 0.3595, 0.9622], ["O", 0.3065, 0.6791, 0.665], ["Ti", 0.6928, 0.5031, 0.9339], ["O", 0.6646, 0.3185, 0.7298], ["O", 0.0876, 0.4935, 0.9058], ["Zr", 0.5119, 0.8415, 0.9348], ["O", 0.6629, 0.8489, 0.6661], ["O", 0.9202, 0.1571, 0.7225], ["O", 0.8265, 0.4045, 0.8453], ["O", 0.6724, 0.8441, 0.9621], ["O", 0.4105, 0.277, 0.7224], ["O", 0.0266, 0.7894, 0.821], ["Zr", 0.6055, 0.4475, 0.7571], ["O", 0.7543, 0.5898, 0.7248], ["O", 0.0099, 0.494, 0.962], ["O", 0.1164, 0.0841, 0.7836]]}, "definitions": "The barrier for holes is the channel's valence edge less the insulator's, and that for electrons is the insulator's conduction edge less the channel's. By our own rule, the glass's valence edge passes over one filled level for every 20 anions, which in oxides usually puts it 0.2 to 0.7 eV under the highest, and with nitrogen can put it further. Its conduction edge passes over up to as many empty levels that are spread over fewer than ten atoms.", "run_times": ["r²SCAN and HSE06 on the channel's crystal (8 atoms): 8 s on 16 vCPUs (Intel Xeon).", "melt, quench and vibrations of the glass with PET-MAD, 6 runs (99 atoms): 1,673 to 2,534 s each on 4 vCPUs (AMD EPYC, Intel Xeon).", "r²SCAN relaxation of the glass in the DFT code, 6 runs (99 atoms): 88 to 442 s each on 16 vCPUs (AMD EPYC, Intel Xeon).", "levels of the glass in the DFT code, once with HSE06 and twice with dielectric-dependent PBE0, 6 runs (99 atoms): 208 to 513 s each on 16 vCPUs (AMD EPYC, Intel Xeon).", "melt and quench of the insulator on the channel with PET-MAD, 10 runs (273 atoms): 1,395 to 2,057 s each on 16 vCPUs (AMD EPYC).", "r²SCAN relaxation of the stack in the DFT code, 10 runs (369 atoms): 196 to 669 s each on 16 vCPUs (Intel Xeon)."]}